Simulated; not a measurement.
{"formula": "NiSc7Cl12", "space_group": "R-3", "property": "magnetic ground state among collinear orders", "method": {"name": "r²SCAN", "program": "dft", "known_error": "On insulators without a U in our tests, it told rightly whether a magnet has a net moment or is an antiferromagnet in 124 of 135, missed measured ordered moments by 0.4 μB on average, and gave an order to 9 of 22 that really have none. Its competing phases and elements may have used one too. Put on one zero, their energies agreed within 0.13 meV per atom in nine of ten, but about one magnetic run in fifty ended in another state."}, "notes": ["The moments are spins alone, and a site's is that within a sphere whose radius is about 0.4 of its atom's shortest bond.", "A label such as Sc1 counts that element's sites, in the structure's order."], "caution": "Some of these results are doubtful; see the notes after them.", "values": {"magnetic_order": "ferromagnetic", "kind_of_order_is_decided_in_this_method": false, "net_moment_μB_per_formula_unit": 1.0, "magnetisation_T": 0.025, "site_moments_μB": {"Sc1": 0.49}, "list_of_orders": [{"order": "parallel spins", "energy_meV_per_magnetic_atom": 0}, {"order": "spins opposed in 1/3 of the Sc1–Sc1 pairs at 8.23 Å", "energy_meV_per_magnetic_atom": 0.8}, {"order": "spins opposed in 2/3 of the Sc1–Sc1 pairs at 8.23 Å", "energy_meV_per_magnetic_atom": 0.8}, {"order": "spins opposed in all of the Sc1–Sc1 pairs at 8.23 Å", "energy_meV_per_magnetic_atom": 1.2}]}, "structure": {"cell": {"a": 13.258, "c": 9.09}, "sites": [["Ni", "3a", 0, 0, 0], ["Sc", "3b", 0, 0, 0.5], ["Sc", "18f", 0.0439, 0.1662, 0.8481], ["Cl", "18f", 0.0233, 0.5844, 0.6584], ["Cl", "18f", 0.0487, 0.1763, 0.3357]], "relaxed_in": "r²SCAN", "starting_structure": "a calculated one from the Open Quantum Materials Database"}, "ground_state": {"method": "r²SCAN", "program": "dft", "energy_above_hull_meV_per_atom": 0}, "notes_on_the_results": {"notes": ["By their coarse meshes of k-points, the list's energies can be several meV off.", "The magnetic order is undecided, since the lowest states are too close to rank with confidence. One of them has opposed spins and no net moment, and the values are for another. The spins lie 8.2 Å or more apart and hardly couple, so they would be paramagnetic at all but the lowest temperatures.", "This is the lowest state found from five collinear starts. The list's distances and energies, per magnetic atom, are from rougher runs with fewer k-points, on the structure relaxed from parallel spins. With the full k-points, and relaxed only where that promised a gain, the best other state lies 0.8 meV per magnetic atom higher. The list leaves out the state without moments, which lies at +201. The atoms that count as magnetic here are 1/7 of the Sc.", "Without a U, the gap in r²SCAN of a compound with moments on an open d shell can be several times too narrow."]}}